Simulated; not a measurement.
{"what": "Decomposition of Si(CH3)3(N(C(CH3)(NCH(CH3)2))(CH(CH3)2)) in the gas", "formula": "SiC11H26N2", "about": "The first step by which one uncharged molecule falls into two, in the gas, which competes with atomic layer deposition. Routes of several steps, chains of radicals, reactions between molecules and those on surfaces weren't searched, and any of them can be far faster. The molecule is a precursor, a co-reactant or a possible by-product of a cycle that deposits a conductor, and may never have been made. Formulas show which atoms are joined, and no multiple bonds.", "method": {"program": "The DFT code, in Gaussian basis sets, with all electrons and scalar relativity (X2C), but for the values that are marked as in plane waves.", "search": "The learned potential OrbMol-v2 searched each species' shapes, conformers and spins. It also ranked the breaking of every bond outside a ring, and the usual eliminations, in which an atom or group moves through a ring of up to six to another that then leaves. It sought the saddles of up to six with low products. DFT followed the loss of each ligand from a metal, and what the potential found likeliest of the rest. Retro-ene steps, those that break two bonds of a ring, and most within one alkyl group weren't searched.", "structures": "The lowest few forms of each low spin, and the saddles, were relaxed in PBE0-D3(BJ), which also gave the harmonic vibrations. That used x2c-TZVPPall on C and H, and the energies' basis on other atoms.", "energies": "Single points on those structures, each with a search for lower electronic states, in x2c-TZVPPall (quadruple zeta from K on) with added diffuse functions, and with no counterpoise correction. Open shells are unrestricted, and so is a singlet where that lowers it. Each species has the spin that is lowest in ωB97M-V, which is the main method, and a saddle has the molecule's. ωB97M(2) is a double hybrid, which can fail badly for a partly filled d shell.", "plane_waves": "Four functionals that are used on metals' surfaces are shown for comparison, and enter no rate. They are PAW single points on the same structures and spins, with 10 Å or more between periodic images, and cutoffs centred on 510 or 570 eV. RPBE has no dispersion, and optB88-vdW is close kin to rev-vdW-DF2, so their agreement shows little.", "thermal_terms": "An ideal gas of rigid rotors with unscaled harmonic vibrations, in one conformer. The entropy of modes under about 100 cm⁻¹ is damped by Grimme's formula. All the methods share these terms, and the spin–orbit shift.", "charges_and_bond_orders": "Intrinsic charges come from the DFT code's own form of intrinsic atomic orbitals, and bond orders are Wiberg–Mayer indices in similar orbitals.", "rates": "A channel with a saddle has transition-state theory's rate, with no tunnelling. One without is a rough ceiling, as no path was calculated: the equilibrium constant, times the rate at which its products would rejoin at every collision of hard spheres 5 Å across. That ceiling and kT/h cap every channel. A barrier to rejoining, a change of spin or the need to line up can make the real rate lower by powers of ten. Each is then slowed to 100 Pa of N2 by Lindemann and Hinshelwood's formula, with strong collisions and harmonic states. They're forward rates alone, and an error of 10 kJ/mol changes one 8-fold at 300 °C. The shared entropies' error can be tenfold too, and isn't in the spread."}, "check_against_measurements": "On 36 measured main-group bond enthalpies (nearly all to H, halogens or alkyls, and none of them to Ga or In), ωB97M-V is off by a mean of 10 kJ/mol (3.1%), and passes the marks that were set beforehand. A check on 9 measured activation energies (of β-hydride elimination from alkyls of B, Al and Ga, and of the decay of SiH4, Si2H6 and GeH4) missed its marks, as only 5 gave a saddle in PBE0. With ωB97M-V added for such saddles, 9 of the same cases give one, and ωB97M-V is off by a mean of 10 kJ/mol (6.3%), and most on Si2H6, whose saddle lies under its products. Its changes between like molecules are 83% off, and too few are clear for a verdict. Those had too few cases like this molecule's fastest channel to check it. Against 5 measured rates of silanes' and aluminium alkyls' eliminations at high pressure, the rates were off by a mean factor of 18.1 in ωB97M-V, 19.8 in PBE0-D3(BJ) and 86.0 in r²SCAN-D4. As free-energy barriers, in ωB97M-V, 8 differences between them of over 0.2 eV (0.68 on average) were 29% off, and 100% had the right sign. So ωB97M-V missed our pass mark (tenfold, with differences under 50% off and 85% right in sign). No transition metal's rate was checked, nor the slowing at low pressure.", "searched": {"starts_of_the_molecule": 68, "channels_ranked_by_the_learned_potential": 23, "saddles_sought": 6, "saddles_that_it_found": 4}, "doubts": ["A molecule with a ring or a multiple bond often falls apart fastest by a shift of hydrogen, a retro-ene step or its ring's opening, which the total lacks.", "Some of these results are doubtful; see the notes after them."], "channels": [{"reaction": "Si(CH3)3(N(C(CH3)(NCH(CH3)2))(CH(CH3)2)) → Si(CH3)3(N(C(CH3)(N))(CH(CH3)2)) + CH3CHCH3", "how": "a covalent bond breaks", "products_less_the_molecule": {"enthalpy_at_298_K_kJ_per_mol": {"ωB97M-V": 317.1, "PBE0-D3(BJ)": 302.6, "r²SCAN-D4": 278.2, "ωB97M(2)": 324.9}, "agreement": "They agree on its sign, and span 47 kJ/mol, or 15% of ωB97M-V's.", "the_same_in_plane_waves": {"rev-vdW-DF2": 308.1, "r²SCAN+rVV10": 280.1, "optB88-vdW": 301.7, "RPBE": 246.5}, "PBE0-D3(BJ)_entropy_at_298_K_and_1_bar_J_per_mol_K": 214}, "ceiling_on_the_forward_rate_at_300_°C": {"log10_per_s_in_100_Pa_of_N2": {"ωB97M-V": -7.7, "PBE0-D3(BJ)": -6.4, "r²SCAN-D4": -4.2, "ωB97M(2)": -8.5}, "in_ωB97M-V": {"at_high_pressure": {"log10_per_s": -7.7, "Arrhenius_energy_kJ_per_mol": 318, "log10_of_the_prefactor_per_s": 21.2}, "log10_of_the_share_of_10_Pa_of_this_reactant_that_this_step_alone_would_split_at_equilibrium": -6.8}}}, {"reaction": "Si(CH3)3(N(C(CH3)(NCH(CH3)2))(CH(CH3)2)) → Si(CH3)3(N(C(CH3)(NCHCH3))(CH(CH3)2)) + CH3", "how": "a covalent bond breaks", "products_less_the_molecule": {"enthalpy_at_298_K_kJ_per_mol": {"ωB97M-V": 312.8, "PBE0-D3(BJ)": 294.3, "r²SCAN-D4": 268.9, "ωB97M(2)": 321.4}, "agreement": "They agree on its sign, and span 52 kJ/mol, or 17% of ωB97M-V's.", "the_same_in_plane_waves": {"rev-vdW-DF2": 289.5, "r²SCAN+rVV10": 271.4, "optB88-vdW": 284.5, "RPBE": 246.0}, "PBE0-D3(BJ)_entropy_at_298_K_and_1_bar_J_per_mol_K": 193}, "ceiling_on_the_forward_rate_at_300_°C": {"log10_per_s_in_100_Pa_of_N2": {"ωB97M-V": -8.5, "PBE0-D3(BJ)": -6.8, "r²SCAN-D4": -4.5, "ωB97M(2)": -9.3}, "in_ωB97M-V": {"at_high_pressure": {"log10_per_s": -8.5, "Arrhenius_energy_kJ_per_mol": 311, "log10_of_the_prefactor_per_s": 19.9}, "log10_of_the_share_of_10_Pa_of_this_reactant_that_this_step_alone_would_split_at_equilibrium": -7.2}}}, {"reaction": "Si(CH3)3(N(C(CH3)(NCH(CH3)2))(CH(CH3)2)) → CH3CH(CH3)NC(CH3)NC(CH3)CH3 + SiH(CH3)3", "how": "H moves from C to Si through a ring of 4 atoms, and the bond between that Si and N breaks", "products_less_the_molecule": {"enthalpy_at_298_K_kJ_per_mol": {"ωB97M-V": 129.4, "PBE0-D3(BJ)": 130.5, "r²SCAN-D4": 119.1, "ωB97M(2)": 126.0}, "agreement": "They agree on its sign, and span 11 kJ/mol, or 9% of ωB97M-V's.", "the_same_in_plane_waves": {"rev-vdW-DF2": 108.6, "r²SCAN+rVV10": 122.1, "optB88-vdW": 111.3, "RPBE": 41.5}, "PBE0-D3(BJ)_entropy_at_298_K_and_1_bar_J_per_mol_K": 202}, "saddle": {"notes": "It's the lowest of 40 tries with the learned potential, refined in PBE0-D3(BJ). Only the potential's own saddle, which lies close by, was followed downhill to both sides.", "over_the_molecule": {"enthalpy_at_298_K_kJ_per_mol": {"ωB97M-V": 240.9, "PBE0-D3(BJ)": 225.1, "r²SCAN-D4": 207.9, "ωB97M(2)": 240.1}, "agreement": "They agree on its sign, and span 33 kJ/mol, or 14% of ωB97M-V's.", "the_same_in_plane_waves": {"rev-vdW-DF2": 197.1, "r²SCAN+rVV10": 209.4, "optB88-vdW": 197.8, "RPBE": 200.8}, "PBE0-D3(BJ)_entropy_at_298_K_and_1_bar_J_per_mol_K": -7}, "in_PBE0-D3(BJ)": {"imaginary_wavenumber_cm⁻¹": 424, "breaking": [{"bond": "C–H", "length_Å": 1.469, "PBE0_order": 0.34}, {"bond": "Si–N", "length_Å": 3.419, "PBE0_order": 0.09}], "forming": [{"bond": "Si–H", "length_Å": 1.57, "PBE0_order": 0.55}], "atoms_Å": "C 0.000 0.000 0.000; H -1.086 0.091 0.057; H 0.388 0.900 -0.471; H 0.234 -0.863 -0.620; C 0.587 -0.233 1.367; N 0.778 0.670 2.286; C 0.467 2.080 2.092; H 0.499 2.508 3.099; C 1.574 2.780 1.310; H 1.618 2.435 0.276; H 2.546 2.587 1.766; H 1.408 3.860 1.296; C -0.916 2.435 1.546; H -1.150 3.470 1.805; H -1.688 1.798 1.980; H -0.978 2.351 0.462; N 0.823 -1.531 1.613; C 1.626 -1.912 2.590; H 1.099 -1.188 3.754; C 3.047 -1.398 2.654; H 3.095 -0.344 2.393; H 3.636 -1.971 1.932; H 3.485 -1.552 3.641; C 1.442 -3.320 3.089; H 1.884 -3.455 4.076; H 1.944 -4.002 2.397; H 0.385 -3.579 3.116; Si 0.819 0.089 4.624; C 0.955 -0.945 6.222; H 1.931 -1.430 6.308; H 0.818 -0.315 7.107; H 0.192 -1.727 6.251; C 2.226 1.309 4.827; H 3.162 0.752 4.911; H 2.333 2.034 4.025; H 2.090 1.844 5.771; C -0.951 0.699 4.704; H -1.609 -0.082 4.314; H -1.225 0.867 5.748; H -1.147 1.608 4.142"}}, "forward_rate_at_300_°C": {"log10_per_s_in_100_Pa_of_N2": {"ωB97M-V": -9.1, "PBE0-D3(BJ)": -7.7, "r²SCAN-D4": -6.1, "ωB97M(2)": -9.0}, "in_ωB97M-V": {"at_high_pressure": {"log10_per_s": -9.1, "Arrhenius_energy_kJ_per_mol": 248, "log10_of_the_prefactor_per_s": 13.5}, "log10_of_the_share_of_10_Pa_of_this_reactant_that_this_step_alone_would_split_at_equilibrium": 0.0}}}, {"reaction": "Si(CH3)3(N(C(CH3)(NCH(CH3)2))(CH(CH3)2)) → Si(CH3)3(N(C(CH3)(NH))(CH(CH3)2)) + CH3CHCH2", "how": "H moves from C to N through a ring of 4 atoms, and the bond between that N and C breaks", "products_less_the_molecule": {"enthalpy_at_298_K_kJ_per_mol": {"ωB97M-V": 74.0, "PBE0-D3(BJ)": 84.5, "r²SCAN-D4": 76.7, "ωB97M(2)": 77.4}, "agreement": "They agree on its sign, and span 10 kJ/mol, or 14% of ωB97M-V's.", "the_same_in_plane_waves": {"rev-vdW-DF2": 73.7, "r²SCAN+rVV10": 79.5, "optB88-vdW": 72.9, "RPBE": 29.7}, "PBE0-D3(BJ)_entropy_at_298_K_and_1_bar_J_per_mol_K": 186}, "saddle": {"notes": "It's the lowest of 40 tries with the learned potential, refined in PBE0-D3(BJ). Only the potential's own saddle, which lies close by, was followed downhill to both sides.", "over_the_molecule": {"enthalpy_at_298_K_kJ_per_mol": {"ωB97M-V": 277.3, "PBE0-D3(BJ)": 260.9, "r²SCAN-D4": 250.1, "ωB97M(2)": 277.9}, "agreement": "They agree on its sign, and span 28 kJ/mol, or 10% of ωB97M-V's.", "the_same_in_plane_waves": {"rev-vdW-DF2": 236.4, "r²SCAN+rVV10": 250.1, "optB88-vdW": 241.7, "RPBE": 237.6}, "PBE0-D3(BJ)_entropy_at_298_K_and_1_bar_J_per_mol_K": -3}, "in_PBE0-D3(BJ)": {"imaginary_wavenumber_cm⁻¹": 778, "breaking": [{"bond": "C–H", "length_Å": 1.777, "PBE0_order": 0.23}, {"bond": "C–N", "length_Å": 1.525, "PBE0_order": 0.86}], "forming": [{"bond": "N–H", "length_Å": 1.108, "PBE0_order": 0.63}], "atoms_Å": "C 0.000 0.000 0.000; H -0.791 0.675 -0.320; H 0.896 0.255 -0.575; H -0.295 -1.016 -0.253; C 0.238 0.155 1.469; N 0.140 1.328 2.024; C 0.202 2.688 1.335; H 0.383 2.521 0.271; C -1.117 3.401 1.538; H -1.286 3.569 2.604; H -1.963 2.832 1.143; H -1.089 4.374 1.045; C 1.364 3.245 2.080; H 2.314 3.207 1.551; H 0.851 1.697 2.789; H 1.191 4.193 2.584; N 0.553 -0.925 2.246; C 1.275 -2.034 1.596; H 1.528 -1.688 0.593; C 0.429 -3.289 1.440; H -0.521 -3.060 0.954; H 0.211 -3.751 2.402; H 0.958 -4.023 0.829; C 2.604 -2.313 2.283; H 3.211 -1.408 2.329; H 3.157 -3.072 1.726; H 2.470 -2.686 3.299; Si 0.239 -0.842 4.011; C -1.374 0.055 4.298; H -2.124 -0.240 3.561; H -1.750 -0.222 5.287; H -1.270 1.137 4.260; C 0.003 -2.569 4.699; H -0.878 -3.055 4.277; H 0.856 -3.236 4.584; H -0.173 -2.453 5.773; C 1.648 -0.015 4.909; H 1.841 0.990 4.524; H 1.405 0.072 5.972; H 2.572 -0.591 4.825"}}, "forward_rate_at_300_°C": {"log10_per_s_in_100_Pa_of_N2": {"ωB97M-V": -12.3, "PBE0-D3(BJ)": -10.8, "r²SCAN-D4": -9.8, "ωB97M(2)": -12.3}, "in_ωB97M-V": {"at_high_pressure": {"log10_per_s": -12.3, "Arrhenius_energy_kJ_per_mol": 283, "log10_of_the_prefactor_per_s": 13.5}, "log10_of_the_share_of_10_Pa_of_this_reactant_that_this_step_alone_would_split_at_equilibrium": 0.0}}}, {"reaction": "Si(CH3)3(N(C(CH3)(NCH(CH3)2))(CH(CH3)2)) → Si(CH3)3(NHCH(CH3)2) + CH3CH(CH3)NCCH2", "how": "an elimination", "products_less_the_molecule": {"enthalpy_at_298_K_kJ_per_mol": {"ωB97M-V": 119.8, "PBE0-D3(BJ)": 127.3, "r²SCAN-D4": 113.6, "ωB97M(2)": 121.8}, "agreement": "They agree on its sign, and span 14 kJ/mol, or 11% of ωB97M-V's.", "the_same_in_plane_waves": {"rev-vdW-DF2": 109.8, "r²SCAN+rVV10": 117.2, "optB88-vdW": 111.2, "RPBE": 39.8}, "PBE0-D3(BJ)_entropy_at_298_K_and_1_bar_J_per_mol_K": 215}, "saddle": "In 24 tries the learned potential found no saddle that joins these, which doesn't show that there is none. It has no rate."}], "these_channels_together": {"conditions": "10 Pa of the vapour in 100 Pa of N2. In ωB97M-V at 300 °C the fastest is Si(CH3)3(N(C(CH3)(NCH(CH3)2))(CH(CH3)2)) → Si(CH3)3(N(C(CH3)(N))(CH(CH3)2)) + CH3CHCH3, which has only a ceiling. It's for single molecules, with no oligomer counted.", "fastest_of_them_at_300_°C": "the same in every method", "log10_of_the_ceiling_on_the_forward_rate_per_s": {"100 °C": {"ωB97M-V": -21.2, "PBE0-D3(BJ)": -18.9, "r²SCAN-D4": -16.5, "ωB97M(2)": -21.0}, "200 °C": {"ωB97M-V": -13.5, "PBE0-D3(BJ)": -11.8, "r²SCAN-D4": -9.2, "ωB97M(2)": -13.7}, "300 °C": {"ωB97M-V": -7.7, "PBE0-D3(BJ)": -6.2, "r²SCAN-D4": -4.0, "ωB97M(2)": -8.3}, "400 °C": {"ωB97M-V": -3.4, "PBE0-D3(BJ)": -2.2, "r²SCAN-D4": -0.3, "ωB97M(2)": -4.0}}, "spread_across_methods_in_powers_of_ten": {"100 °C": 4.7, "200 °C": 4.5, "300 °C": 4.3, "400 °C": 3.7}, "°C_at_which_the_ceiling_on_the_forward_rate_reaches_0.01_per_s": {"ωB97M-V": 440, "PBE0-D3(BJ)": 405, "r²SCAN-D4": 350, "ωB97M(2)": 460}, "°C_at_which_Si(CH3)3(N(C(CH3)(NCH(CH3)2))(CH(CH3)2)) → Si(CH3)3(N(C(CH3)(N))(CH(CH3)2)) + CH3CHCH3_alone_would_split_1%_of_10_Pa_of_its_reactant_at_equilibrium": {"ωB97M-V": 575, "PBE0-D3(BJ)": 540, "r²SCAN-D4": 475, "ωB97M(2)": 600}}, "species": [{"species": "Si(CH3)3(N(C(CH3)(NCH(CH3)2))(CH(CH3)2))", "spin_in_ωB97M-V": "singlet", "in_PBE0-D3(BJ)": {"bond_lengths_Å": {"C–H": [1.09, 1.1], "C–C": [1.5, 1.52], "C–N": [1.28, 1.38, 1.44, 1.46], "Si–N": [1.79], "Si–C": [1.87, 1.89]}, "further_contact_that_closes_a_ring_Å": {"Si–N": 2.66}, "dipole_moment_D": 2.3, "highest_filled_level_eV": -6.06, "orbital_gap_eV": 5.75, "zero_point_energy_kJ_per_mol": 937.0, "entropy_at_298_K_J_per_mol_K": 592, "atoms_Å": "C 0.000 0.000 0.000; H -0.318 0.891 -0.534; H 1.073 -0.121 -0.163; H -0.503 -0.860 -0.443; C -0.326 0.119 1.465; N -0.672 1.195 2.058; C -0.875 2.452 1.383; H -0.215 2.556 0.510; C -2.319 2.571 0.908; H -2.999 2.467 1.755; H -2.561 1.787 0.187; H -2.499 3.540 0.437; C -0.529 3.576 2.347; H -0.663 4.552 1.876; H 0.507 3.492 2.680; H -1.170 3.525 3.229; N -0.298 -1.014 2.251; C 0.442 -2.195 1.810; H 0.763 -1.998 0.788; C -0.416 -3.450 1.748; H -1.324 -3.264 1.172; H -0.707 -3.796 2.738; H 0.138 -4.258 1.264; C 1.717 -2.405 2.618; H 2.341 -1.510 2.587; H 2.293 -3.240 2.214; H 1.500 -2.626 3.664; Si -0.915 -0.701 3.905; C -1.107 -2.349 4.799; H -0.206 -2.958 4.868; H -1.408 -2.104 5.823; H -1.905 -2.959 4.370; C 0.292 0.292 4.933; H 1.247 -0.232 5.023; H 0.471 1.273 4.496; H -0.105 0.426 5.943; C -2.650 0.007 3.892; H -3.139 -0.202 2.939; H -3.249 -0.445 4.687; H -2.638 1.087 4.027"}}, {"species": "CH3", "spin_in_ωB97M-V": "doublet", "in_PBE0-D3(BJ)": {"bond_lengths_Å": {"C–H": [1.08]}, "atoms_Å": "C 0.000 0.000 0.000; H 0.208 0.568 0.894; H -0.318 -1.029 0.076; H 0.110 0.460 -0.970"}}, {"species": "Si(CH3)3(N(C(CH3)(NCHCH3))(CH(CH3)2))", "spin_in_ωB97M-V": "doublet", "in_PBE0-D3(BJ)": {"bond_lengths_Å": {"C–H": [1.08, 1.09, 1.1], "C–C": [1.49, 1.52, 1.53], "C–N": [1.32, 1.38, 1.46], "Si–N": [1.79], "Si–C": [1.87, 1.88]}, "further_contact_that_closes_a_ring_Å": {"Si–N": 2.67}, "atoms_Å": "C 0.000 0.000 0.000; H 0.145 0.085 1.083; H 0.785 -0.641 -0.402; H -0.962 -0.505 -0.143; C 0.030 1.327 -0.666; H -0.705 2.071 -0.356; N 0.918 1.581 -1.606; C 1.015 2.728 -2.248; C 0.094 3.865 -1.963; H 0.306 4.757 -2.537; H 0.154 4.125 -0.900; H -0.943 3.571 -2.155; N 2.066 2.782 -3.132; C 2.237 3.837 -4.128; H 3.041 3.479 -4.770; C 1.031 4.007 -5.047; H 1.291 4.668 -5.876; H 0.737 3.041 -5.461; H 0.164 4.434 -4.545; C 2.743 5.153 -3.545; H 2.999 5.844 -4.351; H 2.013 5.649 -2.905; H 3.641 4.978 -2.950; Si 3.153 1.365 -3.062; C 2.388 -0.198 -3.748; H 1.945 -0.007 -4.729; H 1.612 -0.587 -3.092; H 3.159 -0.962 -3.879; C 3.909 1.132 -1.366; H 3.249 0.582 -0.697; H 4.855 0.592 -1.453; H 4.121 2.102 -0.909; C 4.592 1.775 -4.207; H 4.313 1.817 -5.262; H 5.329 0.974 -4.105; H 5.093 2.710 -3.947"}}, {"species": "CH3CHCH3", "spin_in_ωB97M-V": "doublet", "in_PBE0-D3(BJ)": {"bond_lengths_Å": {"C–H": [1.08, 1.09, 1.1], "C–C": [1.48]}, "atoms_Å": "C 0.000 0.000 0.000; H 0.983 -0.207 -0.439; H -0.276 -0.847 0.629; H 0.144 0.864 0.668; C -1.012 0.274 -1.046; H -2.031 -0.060 -0.892; C -0.725 1.225 -2.144; H -0.681 2.265 -1.784; H -1.482 1.189 -2.928; H 0.250 1.025 -2.601"}}, {"species": "Si(CH3)3(N(C(CH3)(N))(CH(CH3)2))", "spin_in_ωB97M-V": "doublet", "in_PBE0-D3(BJ)": {"bond_lengths_Å": {"C–H": [1.09], "C–C": [1.51, 1.52], "C–N": [1.27, 1.38, 1.48], "Si–N": [1.77], "Si–C": [1.87]}, "atoms_Å": "C 0.000 0.000 0.000; H 0.998 -0.420 0.105; H 0.047 1.066 0.224; H -0.331 -0.125 -1.031; C -0.934 -0.725 0.937; N -0.438 -1.715 1.550; N -2.248 -0.302 1.035; C -3.150 -1.133 1.858; H -4.134 -0.680 1.755; C -3.267 -2.552 1.323; H -4.041 -3.086 1.877; H -2.331 -3.099 1.429; H -3.546 -2.542 0.268; C -2.786 -1.098 3.336; H -2.763 -0.071 3.706; H -3.528 -1.652 3.915; H -1.809 -1.548 3.510; Si -2.782 1.310 0.534; C -4.624 1.444 0.827; H -5.193 0.693 0.275; H -4.943 2.427 0.467; H -4.896 1.379 1.881; C -2.497 1.619 -1.291; H -2.803 0.756 -1.887; H -1.463 1.855 -1.539; H -3.111 2.469 -1.600; C -1.948 2.640 1.555; H -2.312 3.627 1.257; H -0.862 2.645 1.453; H -2.178 2.505 2.614"}}, {"species": "CH3CH(CH3)NC(CH3)NC(CH3)CH3", "spin_in_ωB97M-V": "singlet", "in_PBE0-D3(BJ)": {"bond_lengths_Å": {"C–H": [1.09, 1.1], "C–C": [1.5, 1.52], "C–N": [1.27, 1.4, 1.45]}, "atoms_Å": "C 0.000 0.000 0.000; H -0.462 -0.066 0.983; H -0.672 0.521 -0.686; H 0.125 -1.014 -0.391; C 1.332 0.688 0.047; C 1.997 0.927 -1.270; H 2.965 1.402 -1.125; H 1.371 1.562 -1.902; H 2.130 -0.016 -1.807; N 1.916 1.063 1.107; C 1.371 0.880 2.382; C 0.721 2.107 2.937; H 0.397 1.919 3.958; H 1.419 2.946 2.915; H -0.139 2.391 2.324; N 1.479 -0.162 3.097; C 2.135 -1.350 2.590; H 2.365 -1.271 1.519; C 3.445 -1.533 3.341; H 3.255 -1.600 4.414; H 4.113 -0.688 3.166; H 3.951 -2.445 3.018; C 1.211 -2.539 2.799; H 0.273 -2.408 2.255; H 0.971 -2.644 3.859; H 1.683 -3.461 2.454"}}, {"species": "SiH(CH3)3", "spin_in_ωB97M-V": "singlet", "in_PBE0-D3(BJ)": {"bond_lengths_Å": {"C–H": [1.09], "Si–C": [1.87], "Si–H": [1.49]}, "atoms_Å": "C 0.000 0.000 0.000; H -1.045 -0.303 -0.106; H 0.044 0.793 0.749; H 0.559 -0.855 0.384; Si 0.692 0.579 -1.642; H 2.116 0.980 -1.445; C 0.628 -0.808 -2.899; H 1.195 -1.676 -2.559; H -0.403 -1.127 -3.070; H 1.043 -0.491 -3.858; C -0.267 2.064 -2.263; H -1.318 1.808 -2.418; H 0.134 2.424 -3.213; H -0.226 2.889 -1.548"}}, {"species": "CH3CHCH2", "spin_in_ωB97M-V": "singlet", "in_PBE0-D3(BJ)": {"bond_lengths_Å": {"C–H": [1.08, 1.09], "C–C": [1.32, 1.49]}, "atoms_Å": "C 0.000 0.000 0.000; H 0.525 0.502 0.806; H -0.525 0.626 -0.711; C 0.003 -1.321 -0.107; H -0.538 -1.779 -0.932; C 0.697 -2.253 0.824; H 1.432 -2.864 0.292; H 1.212 -1.713 1.619; H -0.012 -2.948 1.284"}}, {"species": "Si(CH3)3(N(C(CH3)(NH))(CH(CH3)2))", "spin_in_ωB97M-V": "singlet", "in_PBE0-D3(BJ)": {"bond_lengths_Å": {"C–H": [1.09], "C–C": [1.51, 1.52], "C–N": [1.28, 1.37, 1.46], "N–H": [1.01], "Si–N": [1.8], "Si–C": [1.87, 1.88]}, "atoms_Å": "C 0.000 0.000 0.000; H -0.957 0.402 -0.329; H 0.556 0.810 0.477; H 0.564 -0.319 -0.878; C -0.249 -1.138 0.954; N -1.413 -1.421 1.411; H -2.125 -0.823 1.012; N 0.796 -1.937 1.349; C 2.175 -1.495 1.131; H 2.119 -0.583 0.540; C 2.864 -1.113 2.436; H 2.286 -0.354 2.965; H 2.977 -1.971 3.099; H 3.860 -0.712 2.238; C 2.995 -2.479 0.308; H 2.467 -2.741 -0.610; H 3.205 -3.396 0.854; H 3.952 -2.028 0.036; Si 0.288 -3.326 2.367; C -0.999 -4.376 1.510; H -0.853 -4.349 0.428; H -2.007 -4.023 1.719; H -0.903 -5.415 1.835; C 1.745 -4.492 2.617; H 1.400 -5.252 3.326; H 2.017 -5.014 1.699; H 2.644 -4.045 3.041; C -0.232 -2.749 4.066; H -0.549 -3.602 4.671; H -1.060 -2.045 3.994; H 0.599 -2.265 4.584"}}, {"species": "CH3CH(CH3)NCCH2", "spin_in_ωB97M-V": "singlet", "in_PBE0-D3(BJ)": {"bond_lengths_Å": {"C–H": [1.08, 1.09, 1.1], "C–C": [1.31, 1.52], "C–N": [1.21, 1.46]}, "atoms_Å": "C 0.000 0.000 0.000; H 0.233 -1.007 -0.316; H 0.302 0.834 -0.618; C -0.650 0.207 1.117; N -1.313 0.395 2.112; C -0.737 0.592 3.443; H 0.357 0.541 3.379; C -1.238 -0.514 4.352; H -0.935 -1.494 3.981; H -0.835 -0.386 5.358; H -2.328 -0.492 4.408; C -1.145 1.964 3.946; H -2.233 2.041 3.993; H -0.775 2.749 3.285; H -0.740 2.135 4.945"}}, {"species": "Si(CH3)3(NHCH(CH3)2)", "spin_in_ωB97M-V": "singlet", "in_PBE0-D3(BJ)": {"bond_lengths_Å": {"C–H": [1.09, 1.1], "C–C": [1.52], "C–N": [1.45], "N–H": [1.01], "Si–N": [1.72], "Si–C": [1.87, 1.88]}, "atoms_Å": "C 0.000 0.000 0.000; H -0.387 -0.987 -0.266; H 0.275 -0.023 1.059; H 0.907 0.184 -0.578; C -1.033 1.092 -0.251; H -1.278 1.083 -1.319; C -2.316 0.820 0.520; H -2.731 -0.160 0.273; H -2.120 0.838 1.597; H -3.063 1.583 0.302; N -0.517 2.414 0.049; H -0.233 2.522 1.010; Si 0.061 3.543 -1.118; C -1.333 4.006 -2.279; H -1.737 3.126 -2.787; H -2.151 4.481 -1.734; H -0.989 4.698 -3.051; C 1.463 2.850 -2.157; H 2.324 2.593 -1.536; H 1.792 3.569 -2.911; H 1.150 1.944 -2.684; C 0.656 5.035 -0.161; H 1.473 4.772 0.516; H -0.151 5.471 0.431; H 1.028 5.805 -0.840"}}], "relaxed_again_in_plane_waves": {"method": "From the same search, relaxed in rev-vdW-DF2 with the spin held, and with vibrations by finite differences. Its entropy is harmonic, at 1 bar, with softer modes raised to 50 cm⁻¹.", "species": [{"species": "Si(CH3)3(N(C(CH3)(NCH(CH3)2))(CH(CH3)2))", "in_rev-vdW-DF2": {"spin": "singlet", "entropy_at_298_K_J_per_mol_K": 613, "wavenumbers_cm⁻¹_(imaginary_as_negative)": "22 46 62 76 88 96 100 134 155 168 189 196 204 217 228 229 233 245 249 255 269 277 293 340 402 416 448 459 474 537 558 608 647 655 682 684 743 760 790 822 829 838 863 866 895 897 917 924 926 1000 1006 1046 1106 1116 1123 1148 1164 1180 1228 1237 1245 1288 1305 1308 1325 1341 1347 1351 1361 1367 1375 1401 1406 1409 1413 1418 1424 1429 1432 1433 1437 1443 1445 1446 1448 1457 1461 1614 2853 2935 2936 2938 2939 2940 2944 2950 2952 2990 3000 3002 3004 3006 3007 3008 3008 3010 3012 3014 3024 3034 3039 3048 3050 3058"}}]}, "notes_on_the_results": {"doubts": ["The total lacks Si(CH3)3(N(C(CH3)(NCH(CH3)2))(CH(CH3)2)) → Si(CH3)3(NHCH(CH3)2) + CH3CH(CH3)NCCH2, which has no rate but may be faster.", "In PBE0-D3(BJ), Si(CH3)3(N(C(CH3)(NH))(CH(CH3)2)) has a rearranged form, with 1 Si–N bond broken, that is about 31 kJ/mol lower. The values are for the intact form."]}, "run_times": ["search over shapes, conformers and spins, with the learned potential OrbMol-v2, 6 runs (25 to 40 atoms): 94 to 312 s each on 16 vCPUs (AMD EPYC, Intel Xeon).", "rev-vdW-DF2 relaxations and vibrations in plane waves, in the DFT code (40 atoms): 2,187 s on 16 vCPUs (AMD EPYC).", "single points in four functionals in plane waves, in the DFT code, 9 runs (25 to 40 atoms): 62 to 265 s each on 16 vCPUs (AMD EPYC, Intel Xeon).", "PBE0-D3(BJ) relaxations and vibrations, in the DFT code, 4 runs (30 to 40 atoms): 227 to 1,471 s each on 16 vCPUs (AMD EPYC, Intel Xeon).", "single points in four functionals, with PBE0's charges and bond orders, in the DFT code, 6 runs (30 to 40 atoms): 119 to 637 s each on 16 vCPUs (AMD EPYC, Intel Xeon).", "survey of the ways to fall apart, with the learned potential OrbMol-v2 (40 atoms): 132 s on 16 vCPUs (AMD EPYC).", "CCSD(T), not tried on CPUs once it had given no value on a GPU, 6 runs: 2 to 3 s each on 4 vCPUs (Intel Xeon).", "search over shapes, conformers and spins, with the learned potential OrbMol-v2, 5 runs (4 to 15 atoms): 15 to 29 s each on 4 vCPUs (AMD EPYC, Intel Xeon).", "PBE0-D3(BJ) relaxations and vibrations, in the DFT code, 5 runs (4 to 15 atoms): 8 to 101 s each on 4 vCPUs (AMD EPYC).", "single points in four functionals, with PBE0's charges and bond orders, in the DFT code, 5 runs (4 to 15 atoms): 8 to 57 s each on 4 vCPUs (AMD EPYC).", "CCSD(T) in a triple-zeta basis, and MP2 in a quadruple-zeta one, in the DFT code (4 atoms): 4 s on 4 vCPUs (AMD EPYC).", "single points in four functionals in plane waves, in the DFT code, 5 runs (4 to 15 atoms): 67 to 170 s each on 8 vCPUs (AMD EPYC).", "CCSD(T) in a triple-zeta basis, and MP2 in a quadruple-zeta one, in the DFT code, 2 runs (9 to 10 atoms): 7 to 39 s each on 8 vCPUs (AMD EPYC).", "search for a saddle point, with the learned potential OrbMol-v2, 6 runs (40 atoms): 406 to 1,820 s each on 16 vCPUs (AMD EPYC, Intel Xeon).", "PBE0-D3(BJ) relaxations and vibrations, in the DFT code, 2 runs (25 to 26 atoms): 162 to 179 s each on 8 vCPUs (AMD EPYC, Intel Xeon).", "single points in four functionals, with PBE0's charges and bond orders, in the DFT code, 2 runs (25 to 26 atoms): 121 to 144 s each on 8 vCPUs (AMD EPYC, Intel Xeon).", "CCSD(T) in a triple-zeta basis, and MP2 in a quadruple-zeta one, in the DFT code, 2 runs (25 to 26 atoms): 326 to 443 s each on 32 vCPUs (AMD EPYC).", "single points in four functionals in plane waves, in the DFT code, in which at least one calculation stopped for want of memory, 2 runs (25 to 26 atoms): 66 to 101 s each on 8 vCPUs (AMD EPYC, Intel Xeon).", "CCSD(T) in a triple-zeta basis, and MP2 in a quadruple-zeta one, in the DFT code, 2 runs (14 to 15 atoms): 20 to 37 s each on 16 vCPUs (AMD EPYC).", "PBE0-D3(BJ) saddle search and vibrations, in the DFT code, 2 runs (40 atoms): 305 to 487 s each on 16 vCPUs (Intel Xeon)."]}